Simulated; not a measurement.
{"series": "Core levels of the products of the adsorption of SiMe3(NHSiMe3) on bare silicides and aluminides", "what_changes": "the compound", "about": "These values are gathered from the members' own records, and the series may have further members that aren't given here. A pair of members is compared in the methods that have both. The methods disagree on it if two put it in opposite orders, each by more than any stated margin, and it's otherwise too close to tell if one is within that margin. Signs are counted likewise. A percentage is null where the mean size is within the margin. Agreement between methods doesn't show that they're right.", "quantities": [{"quantity": "Si 2p3/2 binding energy from the Fermi level, in eV", "methods_and_checks": ["Plane-wave PAW DFT in VASP 6.6.1, as the difference of total energies with and without a core hole, corrected on a surface for the hole's periodic images. Each functional takes the same structure, which r²SCAN+rVV10 in our DFT code relaxed, mostly from a learned potential's proposal. Each element's binding energies are tied to one measured line, so the functionals' agreement on their size shows little, and it's their changes between members that test them. The runs have a frozen core, and on our test molecules r²SCAN's 2p shifts of Al, Si, P and S were on average 6 to 7% larger than all-electron PySCF's, by up to 0.6 eV, and some metals' were off by as large a share or more. A small shift whose initial- and final-state parts nearly cancel can be off by a larger one. A member with unlike atoms of an element gives the sort that its note names. Unless the quantity names an element, that atom can be of another element from one member to the next, as the one that binds comes first. Outside metals each face has its own zero, its vacuum level, so a change of binding energy between faces includes that of their potentials, and spectra wouldn't show it as it stands. Members can differ in their site and coverage, and their own records have the known errors."], "members": [{"member": "bare NiSi(010), in the setting Pnma, whose b is the shortest axis", "note": "2p3/2 of Si in C3H9Si, bonded to 3 C, and to Si of the surface; its sort is unchecked against measurements", "r²SCAN": 99.59, "RPBE": 99.63, "PBEsol": 99.65}, {"member": "bare RuAl(110)", "note": "2p3/2 of Si in C5H16NSi2, bonded to N and 2 C, and to Ru of the surface; its sort is unchecked against measurements", "r²SCAN": 99.95, "RPBE": 99.98, "PBEsol": 100.01}], "agreement": {"margin": 0.1, "all methods": {"on_each_member's_sign": {"agree": 2, "disagree": 0}, "on_each_pair's_order": {"agree": 1, "disagree": 0}}, "RPBE against r²SCAN": {"on_each_member's_sign": {"agree": 2, "disagree": 0}, "on_each_pair's_order": {"agree": 1, "disagree": 0}, "mean_difference": 0.035, "mean_absolute_difference_as_percent_of_the_mean_size": 0.0, "mean_absolute_difference_in_changes_between_members_as_percent_of_their_mean_size": 2.8}, "PBEsol against r²SCAN": {"on_each_member's_sign": {"agree": 2, "disagree": 0}, "on_each_pair's_order": {"agree": 1, "disagree": 0}, "mean_difference": 0.06, "mean_absolute_difference_as_percent_of_the_mean_size": 0.1, "mean_absolute_difference_in_changes_between_members_as_percent_of_their_mean_size": 0.0}}}, {"quantity": "shift from free SiMe3(NHSiMe3)'s Si bonded to N and 3 C, in eV", "methods_and_checks": ["Plane-wave PAW DFT in VASP 6.6.1, as the difference of total energies with and without a core hole, corrected on a surface for the hole's periodic images. Each functional takes the same structure, which r²SCAN+rVV10 in our DFT code relaxed, mostly from a learned potential's proposal. Each element's binding energies are tied to one measured line, so the functionals' agreement on their size shows little, and it's their changes between members that test them. The runs have a frozen core, and on our test molecules r²SCAN's 2p shifts of Al, Si, P and S were on average 6 to 7% larger than all-electron PySCF's, by up to 0.6 eV, and some metals' were off by as large a share or more. A small shift whose initial- and final-state parts nearly cancel can be off by a larger one. A member with unlike atoms of an element gives the sort that its note names. Unless the quantity names an element, that atom can be of another element from one member to the next, as the one that binds comes first. Outside metals each face has its own zero, its vacuum level, so a change of binding energy between faces includes that of their potentials, and spectra wouldn't show it as it stands. Members can differ in their site and coverage, and their own records have the known errors."], "members": [{"member": "bare NiSi(010), in the setting Pnma, whose b is the shortest axis", "note": "2p3/2 of Si in C3H9Si, bonded to 3 C, and to Si of the surface; counted from free SiMe3(NHSiMe3)'s Si bonded to N and 3 C; its sort is unchecked against measurements", "r²SCAN": -1.59, "RPBE": -1.64, "PBEsol": -1.51}, {"member": "bare RuAl(110)", "note": "2p3/2 of Si in C5H16NSi2, bonded to N and 2 C, and to Ru of the surface; counted from free SiMe3(NHSiMe3)'s Si bonded to N and 3 C; its sort is unchecked against measurements", "r²SCAN": -1.2, "RPBE": -1.24, "PBEsol": -1.08}], "agreement": {"margin": 0.1, "all methods": {"on_each_member's_sign": {"agree": 2, "disagree": 0}, "on_each_pair's_order": {"agree": 1, "disagree": 0}}, "RPBE against r²SCAN": {"on_each_member's_sign": {"agree": 2, "disagree": 0}, "on_each_pair's_order": {"agree": 1, "disagree": 0}, "mean_difference": -0.045, "mean_absolute_difference_as_percent_of_the_mean_size": 3.2, "mean_absolute_difference_in_changes_between_members_as_percent_of_their_mean_size": 2.6}, "PBEsol against r²SCAN": {"on_each_member's_sign": {"agree": 2, "disagree": 0}, "on_each_pair's_order": {"agree": 1, "disagree": 0}, "mean_difference": 0.1, "mean_absolute_difference_as_percent_of_the_mean_size": 7.2, "mean_absolute_difference_in_changes_between_members_as_percent_of_their_mean_size": 10.3}}}, {"quantity": "N 1s binding energy from the Fermi level, in eV", "methods_and_checks": ["Plane-wave PAW DFT in VASP 6.6.1, as the difference of total energies with and without a core hole, corrected on a surface for the hole's periodic images. Each functional takes the same structure, which r²SCAN+rVV10 in our DFT code relaxed, mostly from a learned potential's proposal. Each element's binding energies are tied to one measured line, so the functionals' agreement on their size shows little, and it's their changes between members that test them. The runs have a frozen core, and on our test molecules r²SCAN's 2p shifts of Al, Si, P and S were on average 6 to 7% larger than all-electron PySCF's, by up to 0.6 eV, and some metals' were off by as large a share or more. A small shift whose initial- and final-state parts nearly cancel can be off by a larger one. A member with unlike atoms of an element gives the sort that its note names. Unless the quantity names an element, that atom can be of another element from one member to the next, as the one that binds comes first. Outside metals each face has its own zero, its vacuum level, so a change of binding energy between faces includes that of their potentials, and spectra wouldn't show it as it stands. Members can differ in their site and coverage, and their own records have the known errors."], "members": [{"member": "bare NiSi(010), in the setting Pnma, whose b is the shortest axis", "note": "1s of N in C3H10NSi, bonded to H and Si, and to Si of the surface; its sort is unchecked against measurements", "r²SCAN": 397.22, "RPBE": 397.24, "PBEsol": 397.34}, {"member": "bare RuAl(110)", "note": "1s of N in C5H16NSi2, bonded to H and 2 Si, and to Ru of the surface; its sort is unchecked against measurements", "r²SCAN": 397.96, "RPBE": 397.99, "PBEsol": 398.1}], "agreement": {"margin": 0.1, "all methods": {"on_each_member's_sign": {"agree": 2, "disagree": 0}, "on_each_pair's_order": {"agree": 1, "disagree": 0}}, "RPBE against r²SCAN": {"on_each_member's_sign": {"agree": 2, "disagree": 0}, "on_each_pair's_order": {"agree": 1, "disagree": 0}, "mean_difference": 0.025, "mean_absolute_difference_as_percent_of_the_mean_size": 0.0, "mean_absolute_difference_in_changes_between_members_as_percent_of_their_mean_size": 1.4}, "PBEsol against r²SCAN": {"on_each_member's_sign": {"agree": 2, "disagree": 0}, "on_each_pair's_order": {"agree": 1, "disagree": 0}, "mean_difference": 0.13, "mean_absolute_difference_as_percent_of_the_mean_size": 0.0, "mean_absolute_difference_in_changes_between_members_as_percent_of_their_mean_size": 2.7}}}, {"quantity": "shift from free SiMe3(NHSiMe3)'s N bonded to H and 2 Si, in eV", "methods_and_checks": ["Plane-wave PAW DFT in VASP 6.6.1, as the difference of total energies with and without a core hole, corrected on a surface for the hole's periodic images. Each functional takes the same structure, which r²SCAN+rVV10 in our DFT code relaxed, mostly from a learned potential's proposal. Each element's binding energies are tied to one measured line, so the functionals' agreement on their size shows little, and it's their changes between members that test them. The runs have a frozen core, and on our test molecules r²SCAN's 2p shifts of Al, Si, P and S were on average 6 to 7% larger than all-electron PySCF's, by up to 0.6 eV, and some metals' were off by as large a share or more. A small shift whose initial- and final-state parts nearly cancel can be off by a larger one. A member with unlike atoms of an element gives the sort that its note names. Unless the quantity names an element, that atom can be of another element from one member to the next, as the one that binds comes first. Outside metals each face has its own zero, its vacuum level, so a change of binding energy between faces includes that of their potentials, and spectra wouldn't show it as it stands. Members can differ in their site and coverage, and their own records have the known errors."], "members": [{"member": "bare NiSi(010), in the setting Pnma, whose b is the shortest axis", "note": "1s of N in C3H10NSi, bonded to H and Si, and to Si of the surface; counted from free SiMe3(NHSiMe3)'s N bonded to H and 2 Si; its sort is unchecked against measurements", "r²SCAN": -1.17, "RPBE": -1.25, "PBEsol": -1.12}, {"member": "bare RuAl(110)", "note": "1s of N in C5H16NSi2, bonded to H and 2 Si, and to Ru of the surface; counted from free SiMe3(NHSiMe3)'s N bonded to H and 2 Si; its sort is unchecked against measurements", "r²SCAN": -0.41, "RPBE": -0.45, "PBEsol": -0.29}], "agreement": {"margin": 0.1, "all methods": {"on_each_member's_sign": {"agree": 2, "disagree": 0}, "on_each_pair's_order": {"agree": 1, "disagree": 0}}, "RPBE against r²SCAN": {"on_each_member's_sign": {"agree": 2, "disagree": 0}, "on_each_pair's_order": {"agree": 1, "disagree": 0}, "mean_difference": -0.06, "mean_absolute_difference_as_percent_of_the_mean_size": 7.6, "mean_absolute_difference_in_changes_between_members_as_percent_of_their_mean_size": 5.3}, "PBEsol against r²SCAN": {"on_each_member's_sign": {"agree": 2, "disagree": 0}, "on_each_pair's_order": {"agree": 1, "disagree": 0}, "mean_difference": 0.085, "mean_absolute_difference_as_percent_of_the_mean_size": 10.8, "mean_absolute_difference_in_changes_between_members_as_percent_of_their_mean_size": 9.2}}}, {"quantity": "C 1s binding energy from the Fermi level, in eV", "methods_and_checks": ["Plane-wave PAW DFT in VASP 6.6.1, as the difference of total energies with and without a core hole, corrected on a surface for the hole's periodic images. Each functional takes the same structure, which r²SCAN+rVV10 in our DFT code relaxed, mostly from a learned potential's proposal. Each element's binding energies are tied to one measured line, so the functionals' agreement on their size shows little, and it's their changes between members that test them. The runs have a frozen core, and on our test molecules r²SCAN's 2p shifts of Al, Si, P and S were on average 6 to 7% larger than all-electron PySCF's, by up to 0.6 eV, and some metals' were off by as large a share or more. A small shift whose initial- and final-state parts nearly cancel can be off by a larger one. A member with unlike atoms of an element gives the sort that its note names. Unless the quantity names an element, that atom can be of another element from one member to the next, as the one that binds comes first. Outside metals each face has its own zero, its vacuum level, so a change of binding energy between faces includes that of their potentials, and spectra wouldn't show it as it stands. Members can differ in their site and coverage, and their own records have the known errors."], "members": [{"member": "bare NiSi(010), in the setting Pnma, whose b is the shortest axis", "note": "1s of C in C3H9Si, bonded to 3 H and Si; its sort is unchecked against measurements", "r²SCAN": 283.93, "RPBE": 284.0, "PBEsol": 283.96}, {"member": "bare RuAl(110)", "note": "1s of C in CH3, bonded to 3 H, and to 2 Ru of the surface; its sort is unchecked against measurements", "r²SCAN": 283.86, "RPBE": 283.94, "PBEsol": 284.01}], "agreement": {"margin": 0.1, "all methods": {"on_each_member's_sign": {"agree": 2, "disagree": 0}, "on_each_pair's_order": {"agree": 0, "disagree": 0, "too_close_to_tell": 1}}, "RPBE against r²SCAN": {"on_each_member's_sign": {"agree": 2, "disagree": 0}, "on_each_pair's_order": {"agree": 0, "disagree": 0, "too_close_to_tell": 1}, "mean_difference": 0.075, "mean_absolute_difference_as_percent_of_the_mean_size": 0.0, "mean_absolute_difference_in_changes_between_members_as_percent_of_their_mean_size": null}, "PBEsol against r²SCAN": {"on_each_member's_sign": {"agree": 2, "disagree": 0}, "on_each_pair's_order": {"agree": 0, "disagree": 0, "too_close_to_tell": 1}, "mean_difference": 0.09, "mean_absolute_difference_as_percent_of_the_mean_size": 0.0, "mean_absolute_difference_in_changes_between_members_as_percent_of_their_mean_size": null}}}, {"quantity": "shift from free SiMe3(NHSiMe3)'s C bonded to 3 H and Si, in eV", "methods_and_checks": ["Plane-wave PAW DFT in VASP 6.6.1, as the difference of total energies with and without a core hole, corrected on a surface for the hole's periodic images. Each functional takes the same structure, which r²SCAN+rVV10 in our DFT code relaxed, mostly from a learned potential's proposal. Each element's binding energies are tied to one measured line, so the functionals' agreement on their size shows little, and it's their changes between members that test them. The runs have a frozen core, and on our test molecules r²SCAN's 2p shifts of Al, Si, P and S were on average 6 to 7% larger than all-electron PySCF's, by up to 0.6 eV, and some metals' were off by as large a share or more. A small shift whose initial- and final-state parts nearly cancel can be off by a larger one. A member with unlike atoms of an element gives the sort that its note names. Unless the quantity names an element, that atom can be of another element from one member to the next, as the one that binds comes first. Outside metals each face has its own zero, its vacuum level, so a change of binding energy between faces includes that of their potentials, and spectra wouldn't show it as it stands. Members can differ in their site and coverage, and their own records have the known errors."], "members": [{"member": "bare NiSi(010), in the setting Pnma, whose b is the shortest axis", "note": "1s of C in C3H9Si, bonded to 3 H and Si; counted from free SiMe3(NHSiMe3)'s C bonded to 3 H and Si; its sort is unchecked against measurements", "r²SCAN": -0.93, "RPBE": -1.02, "PBEsol": -0.95}, {"member": "bare RuAl(110)", "note": "1s of C in CH3, bonded to 3 H, and to 2 Ru of the surface; counted from free SiMe3(NHSiMe3)'s C bonded to 3 H and Si; its sort is unchecked against measurements", "r²SCAN": -0.98, "RPBE": -1.04, "PBEsol": -0.83}], "agreement": {"margin": 0.1, "all methods": {"on_each_member's_sign": {"agree": 2, "disagree": 0}, "on_each_pair's_order": {"agree": 0, "disagree": 0, "too_close_to_tell": 1}}, "RPBE against r²SCAN": {"on_each_member's_sign": {"agree": 2, "disagree": 0}, "on_each_pair's_order": {"agree": 0, "disagree": 0, "too_close_to_tell": 1}, "mean_difference": -0.075, "mean_absolute_difference_as_percent_of_the_mean_size": 7.9, "mean_absolute_difference_in_changes_between_members_as_percent_of_their_mean_size": null}, "PBEsol against r²SCAN": {"on_each_member's_sign": {"agree": 2, "disagree": 0}, "on_each_pair's_order": {"agree": 0, "disagree": 0, "too_close_to_tell": 1}, "mean_difference": 0.065, "mean_absolute_difference_as_percent_of_the_mean_size": 8.9, "mean_absolute_difference_in_changes_between_members_as_percent_of_their_mean_size": null}}}, {"quantity": "shift from the substrate's own line, of a surface atom that the species has changed, in eV", "methods_and_checks": ["Plane-wave PAW DFT in VASP 6.6.1, as the difference of total energies with and without a core hole, corrected on a surface for the hole's periodic images. Each functional takes the same structure, which r²SCAN+rVV10 in our DFT code relaxed, mostly from a learned potential's proposal. Each element's binding energies are tied to one measured line, so the functionals' agreement on their size shows little, and it's their changes between members that test them. The runs have a frozen core, and on our test molecules r²SCAN's 2p shifts of Al, Si, P and S were on average 6 to 7% larger than all-electron PySCF's, by up to 0.6 eV, and some metals' were off by as large a share or more. A small shift whose initial- and final-state parts nearly cancel can be off by a larger one. A member with unlike atoms of an element gives the sort that its note names. Unless the quantity names an element, that atom can be of another element from one member to the next, as the one that binds comes first. Outside metals each face has its own zero, its vacuum level, so a change of binding energy between faces includes that of their potentials, and spectra wouldn't show it as it stands. Members can differ in their site and coverage, and their own records have the known errors."], "members": [{"member": "bare NiSi(010), in the setting Pnma, whose b is the shortest axis", "note": "2p3/2 of surface Si bonded to 4 Ni and Si, and to N of the species; its sort is unchecked against measurements", "r²SCAN": 0.01, "RPBE": -0.03, "PBEsol": -0.02}, {"member": "bare RuAl(110)", "note": "3d5/2 of surface Ru bonded to 6 Al and 4 Ru, and to C and Si of the species; its sort is unchecked against measurements", "r²SCAN": 0.42, "RPBE": 0.38, "PBEsol": 0.36}], "agreement": {"margin": 0.1, "all methods": {"on_each_member's_sign": {"agree": 1, "disagree": 0, "too_close_to_tell": 1}, "on_each_pair's_order": {"agree": 1, "disagree": 0}}, "RPBE against r²SCAN": {"on_each_member's_sign": {"agree": 1, "disagree": 0, "too_close_to_tell": 1}, "on_each_pair's_order": {"agree": 1, "disagree": 0}, "mean_difference": -0.04, "mean_absolute_difference_as_percent_of_the_mean_size": 18.6, "mean_absolute_difference_in_changes_between_members_as_percent_of_their_mean_size": 0.0}, "PBEsol against r²SCAN": {"on_each_member's_sign": {"agree": 1, "disagree": 0, "too_close_to_tell": 1}, "on_each_pair's_order": {"agree": 1, "disagree": 0}, "mean_difference": -0.045, "mean_absolute_difference_as_percent_of_the_mean_size": 20.9, "mean_absolute_difference_in_changes_between_members_as_percent_of_their_mean_size": 7.3}}}]}